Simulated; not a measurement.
{"formula": "SnGeSiO6", "space_group": "P312", "property": "orbital make-up of the electronic states", "method": {"name": "r²SCAN, with Löwdin's projections of the states", "program": "our DFT code", "known_error": "In our tests on 61 crystals, our DFT code and VASP agreed within 0.05 eV on a centre and 1 point on a share nine times in ten, but another choice of orbitals often changes a share by 10 to 60% of itself, and typically moves a centre by 0.1 eV, or by 0.3 for an early metal's d and 0.7 for a metal's p."}, "notes": ["Our DFT code projects the states on free atoms' orbitals, made orthogonal by Löwdin's method, and our own script averages over energy, so counts and shares are approximate.", "A shell's centre is the mean energy of the middle 80% of its filled states, over all its element's atoms, and its marks are the means around their 10% and 90% points. Its count includes its share of the bonds, so a formally empty shell has one too.", "What a shell has below the lowest energy that is counted, as in the 2s bands of N, O and F, is left out, so its count can be short.", "Energies are from the valence-band top, and states are counted down to −12 eV, or −17 for Sn 5s and Ge 4s. A shell may have gaps between its marks, so its centre is a mean and needn't be a level. Weight in a distant band can pull a mark far out, and the centre too.", "The shares of the highest filled and the lowest empty state are means over any states that are degenerate with them. Those within 0.3 eV can differ, since a flatter band nearby can outweigh that state.", "The rest of the states lies in shells that aren't named, such as most elements' outer s, or in no orbital, as between the atoms.", "These states are calculated without spin–orbit coupling, which would split Sn 5p.", "The remaining notes are on the crystal's structure and ground state.", "The gap in r²SCAN is typically 20 to 30% too narrow, by our tests."], "structure": {"cell": {"a": 4.762, "c": 4.398}, "sites": [["Sn", "1a", 0, 0, 0], ["Ge", "1d", "1/3", "2/3", 0.5], ["Si", "1f", "2/3", "1/3", 0.5], ["O", "6l", 0.3647, 0.0139, 0.7259]], "relaxed_in": "r²SCAN", "starting_structure": "a calculated one from the Alexandria database"}, "values": {"filled_shells": {"Sn 5s": {"electrons_per_atom": 0.7, "centre_eV": -7.19, "lower_mark_eV": -8.6, "upper_mark_eV": -3.9}, "Sn 5p": {"electrons_per_atom": 0.9, "centre_eV": -4.6, "lower_mark_eV": -7.3, "upper_mark_eV": -2.5}, "Ge 4s": {"electrons_per_atom": 0.6, "centre_eV": -7.78, "lower_mark_eV": -8.5, "upper_mark_eV": -5.2}, "Ge 4p": {"electrons_per_atom": 0.9, "centre_eV": -4.66, "lower_mark_eV": -6.3, "upper_mark_eV": -2.5}, "Si 3p": {"electrons_per_atom": 0.8, "centre_eV": -4.85, "lower_mark_eV": -6.4, "upper_mark_eV": -2.9}, "O 2p": {"electrons_per_atom": 5.0, "centre_eV": -2.92, "lower_mark_eV": -6.8, "upper_mark_eV": -0.5}}, "shares_within_0.3_eV_of_the_valence_band_top_percent": {"O 2p": 98, "the rest": 1}, "shares_within_0.3_eV_of_the_conduction_band_bottom_percent": {"Sn 5s": 42, "Ge 4s": 11, "O 2p": 11, "Sn 5p": 1, "the rest": 36}, "shares_of_the_highest_filled_state_percent": {"O 2p": 99, "the rest": 1}, "shares_of_the_lowest_empty_state_percent": {"Sn 5s": 43, "Ge 4s": 12, "O 2p": 7, "the rest": 38}}, "ground_state": {"method": "r²SCAN", "program": "our DFT code", "energy_above_hull_meV_per_atom": 63, "magnetic_order": "none"}, "run_times": {"this_property": ["Our DFT code, r²SCAN single point with density of states (9 atoms, 6×6×6 k-mesh, 2,548-point k-mesh for the density of states): 10 s on 16 vCPUs (AMD EPYC)."]}}